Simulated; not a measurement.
{"formula": "Ac2Sc2Ge2C", "space_group": "I4/mmm", "property": "relaxed structure and formation energy", "method": {"name": "r²SCAN", "program": "dft", "known_error": "On alloys and other crystals with few anions or none in our tests, it missed measured formation enthalpies by 0.05 eV per atom and volumes by 1.5% on average."}, "notes": ["A learned potential took the relaxation's first steps, and DFT finished it. No distortion of lower symmetry was looked for, except any that an order of spins or orbitals brings, so the crystal may be unstable against one.", "The values with spin–orbit coupling rest on a further run, with no atom moved. All the others leave it out.", "The hull is built from a list of measured and predicted phases of these elements, in the same method. Most of those were relaxed by a learned potential and then loosely by DFT, which in a few left the potential's cell as it was.", "In our tests the cohesive energies of 22 transition metals missed by 0.4 eV per atom on average, and a compound carries its elements' errors in proportion.", "The states at the Fermi level are averaged over about 0.1 eV.", "Our list of phases has no other structure of this formula, so none was compared.", "Actinium has no stable isotope, so this crystal is radioactive."], "structure": {"cell": {"a": 4.55, "c": 16.662}, "sites": [["Ac", "4e", 0, 0, 0.1634], ["Sc", "4c", 0, 0.5, 0], ["Ge", "4e", 0, 0, 0.3805], ["C", "2a", 0, 0, 0]], "relaxed_in": "r²SCAN", "before_relaxation": {"source": "a calculated one from the Alexandria database", "space_group": "I4/mmm", "cell": {"a": 4.557, "c": 16.643}, "sites": [["Ac", "4e", 0, 0, 0.1639], ["Sc", "4c", 0, 0.5, 0], ["Ge", "4e", 0, 0, 0.3804], ["C", "2a", 0, 0, 0]]}}, "values": {"formation_energy_eV_per_atom": -0.902, "energy_above_hull_meV_per_atom": 0, "cohesive_energy_eV_per_atom": 5.26, "band_gap_eV": 0.0, "states_at_fermi_level_per_eV_per_atom": 0.07, "unenhanced_sommerfeld_coefficient_mJ_per_K2_per_mol_of_atoms": 0.17, "density_g_per_cm3": 6.75, "volume_Å3_per_atom": 24.64, "magnetic_order": "none", "formation_energy_with_spin_orbit_eV_per_atom": -0.903, "band_gap_with_spin_orbit_eV": 0.0, "states_at_fermi_level_with_spin_orbit_per_eV_per_atom": 0.07, "dimensions_of_bonding": 3, "is_polar": false, "nearest_neighbours_Å": {"Sc–C": 2.27, "Ac–C": 2.72, "Sc–Ge": 3.02}, "neighbours": {"Ac": "1 C at 2.72 Å, 5 Ge (4 at 3.30 and 1 at 3.62 Å) and 4 Sc at 3.55 Å", "Sc": "2 C at 2.27 Å (180° apart), 4 Ge at 3.02 Å, 4 Sc at 3.22 Å and 4 Ac at 3.55 Å", "Ge": "4 Sc at 3.02 Å and 5 Ac (4 at 3.30 and 1 at 3.62 Å)", "C": "4 Sc at 2.27 Å and 2 Ac at 2.72 Å [CSc₄Ac₂ octahedron]"}, "shortest_distances_of_other_pairs_Å": {"Ge–Ge": 3.98}, "lowest_mixture_of_other_formulas": [{"formula": "Ac4Ge3", "space_group": "I-43d", "share_of_atoms": 0.5, "formation_energy_eV_per_atom": -0.871, "structure_is_by_analogy": true}, {"formula": "Sc3GeC", "space_group": "Pm-3m", "share_of_atoms": 0.357, "formation_energy_eV_per_atom": -0.851, "structure_is_by_analogy": true}, {"formula": "Sc15C19", "space_group": "P4/mnc", "share_of_atoms": 0.078, "formation_energy_eV_per_atom": -0.563, "structure_is_from": "the Materials Project"}, {"formula": "Sc4C3", "space_group": "I-43d", "share_of_atoms": 0.065, "formation_energy_eV_per_atom": -0.641, "structure_is_from": "the Materials Project"}], "energy_above_that_mixture_meV_per_atom": -76}, "notes_on_the_results": {"notes": ["The formation energy is relative to fcc Ac, hcp Sc (ferromagnetic in r²SCAN, unlike the real metal; the moments lower that metal by about 40 meV per Sc atom), diamond Ge and graphite.", "The relaxed crystal is itself among the listed phases, one from Alexandria.", "No lower state came from starting with parallel spins.", "It has no gap, as the valence and conduction bands overlap, by at least 0.35 eV.", "With spin–orbit coupling it has no gap, as the valence and conduction bands overlap by at least 0.33 eV. Without it there is none, as they overlap by at least 0.35 eV. The two overlaps come from different k-points, so a change in them needn't all be the coupling's."]}, "run_times": {"relaxation_and_ground_state": ["The learned potential PET-MAD, first guess at the structure, which DFT may not use (7 atoms): 21 s on 4 vCPUs (AMD EPYC).", "r²SCAN single point, 5 runs (7 atoms): from 18 s (243 k-points, light settings) to 49 s (512 k-points) on 4 vCPUs (Intel Xeon), summing to 2.8 min.", "r²SCAN relaxation (7 atoms, 243 k-points, 6 steps): 85 s on 4 vCPUs (Intel Xeon).", "r²SCAN single point with band energies, 3 runs (7 atoms, 243 k-points): from 21 s (bands at 20 k-points) to 38 s (bands at 128 k-points) on 4 vCPUs (Intel Xeon), summing to 83 s.", "r²SCAN single point with band energies (7 atoms, 243 k-points, bands at 389 k-points): 24 s on 16 vCPUs (Intel Xeon).", "r²SCAN single point with density of states (7 atoms, 147 k-points, 1,176-point k-mesh for the density of states): 23 s on 4 vCPUs (Intel Xeon).", "r²SCAN+SOC single point with density of states (7 atoms, 147 k-points, 1,176-point k-mesh for the density of states): 34 s on 16 vCPUs (AMD EPYC).", "r²SCAN+SOC single point with band energies (7 atoms, 147 k-points, bands at 11 k-points): 36 s on 16 vCPUs (Intel Xeon).", "Together these used 51 vCPU-minutes."]}}